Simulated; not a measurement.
{"formula": "Gd2Mn3Sb4S12", "space_group": "P-1", "property": "magnetocrystalline anisotropy and orbital moments", "method": {"name": "r²SCAN with spin–orbit coupling, in the projected form, by second variation, and then self-consistently, without the spins' canting", "program": "dft", "known_error": "On insulators with first-row d³ or high-spin d⁵ ions in our tests, it missed the measured anisotropy by up to 0.35 meV per magnetic atom. On eight of those in the DFT code, second variation missed by up to 0.13 meV, which was half of that crystal's measured value, and gave the wrong sign for one with a tiny anisotropy. r²SCAN has no unique form for spins that can tilt. On 60 random magnets with small cells, in the DFT code but with older PAW data and coarser k-meshes, the spin–orbit part in its multicollinear form, which we trust less, differed from the projected form's by a median of 21%, and had the other sign for 6."}, "notes": ["These values belong to the calculated collinear order, which may well not be the real one, and another order would have others.", "A half-filled f shell has next to no orbital moment, so its own anisotropy is small. In our tests on gadolinium and on compounds of it and of europium, the results that passed our checks missed the measured anisotropy by up to 0.4 meV for each such atom in insulators, in r²SCAN, and by up to 1.8 in metals, in PBEsol.", "The remaining notes are on the crystal's structure and ground state.", "A non-collinear magnetic order, of which none was calculated, may be lower.", "r²SCAN can choose the wrong magnetic order, or give one to a crystal that really has none."], "caution": "Some of these results are doubtful; see the notes after them.", "values": {"anisotropy_constant_MJ_per_m3": 0.07, "anisotropy_energy_meV_per_magnetic_atom": 0.04, "easy_axis": "[0.03 0.32 1]", "hard_axis": "[1 0.06 0.05]", "direction_is_clear_of_the_known_error": false, "orbital_moments_μB": {"spins along [0.03 0.32 1]": {"Gd": 0.016, "Mn1": 0.005, "Mn2": 0.006, "Sb2": -0.002}, "spins along [0.11 1 −0.16]": {"Gd": 0.019, "Mn1": 0.007, "Mn2": 0.005, "Sb2": 0.0}}}, "structure": {"cell": {"a": 3.862, "b": 10.185, "c": 12.117, "alpha": 93.62, "beta": 98.57, "gamma": 100.64}, "sites": [["Gd", "2i", 0.1138, 0.3468, 0.8625], ["Mn", "1a", 0, 0, 0], ["Mn", "2i", 0.2226, 0.9935, 0.3819], ["Sb", "2i", 0.2822, 0.7343, 0.8205], ["Sb", "2i", 0.4873, 0.3355, 0.5529], ["S", "2i", 0.0819, 0.4714, 0.6542], ["S", "2i", 0.1379, 0.0859, 0.1962], ["S", "2i", 0.1863, 0.8616, 0.544], ["S", "2i", 0.2685, 0.4446, 0.1008], ["S", "2i", 0.4173, 0.8174, 0.0249], ["S", "2i", 0.479, 0.198, 0.7136]], "relaxed_in": "r²SCAN", "starting_structure": "a measured one from the Crystallography Open Database"}, "ground_state": {"method": "r²SCAN", "program": "dft", "energy_above_hull_meV_per_atom": 14, "magnetic_order": "antiferromagnetic", "kind_of_order_is_decided_in_this_method": false}, "notes_on_the_results": {"notes": ["In the calculated order, Mn spins are opposed in all of the Mn2–Mn2 pairs at 3.29 Å and in none at 3.56 Å. In the calculated order, Gd spins are opposed in all of the Gd–Gd pairs at 3.86 Å and in all at 4.69 Å. An element's sites are numbered as they come in the structure. The real crystal's pattern can be another.", "Spin–orbit coupling is added to the collinear state by second variation, and then self-consistently. In r²SCAN the spin moments within atomic spheres are Gd ±6.99, Mn1 ±4.24, Mn2 ±4.23 μB. The magnetic atoms are taken to be those of Gd, Mn1 and Mn2. Without spin–orbit coupling, and on a rough k-mesh, the gap is about 1.3 eV. With the coupling, the narrowest in the self-consistent runs is 1.20 eV.", "The easiest direction comes out as [0.03 0.32 1]. Spins along [0.11 1 −0.16] cost 0.040 meV per magnetic atom more, and along [1 0.06 0.05], the hardest, 0.135. The barrier between the first two is K = 0.070 MJ/m³, to within about 0.001 from the k-points and their smearing. K is less than semilocal functionals can miss by for half-filled f shells, so which direction is easier isn't settled.", "In meV per magnetic atom, the energy along [0.11 1 −0.16] less that along [0.03 0.32 1] is made of +0.0195 from spin–orbit coupling in second variation, +0.0026 from making it self-consistent and +0.0183 from the dipolar fields between the atoms (without a sample's shape). Half the change in each element's spin–orbit energy is Gd −0.0024, Mn +0.0127, Sb +0.0170, S −0.0010. That splits what two elements cause together equally between them, and would add up to the first part if second order were exact. Here the shares add up to +0.0263, which is far from it, so they are at best a rough guide to which element causes the anisotropy.", "Orbital moments are means over a site's atoms, projected on orthogonalised (Löwdin) atomic orbitals, in second variation, and positive where parallel to the atom's spin.", "The dipolar part is summed over the spin density of the run without spin–orbit coupling. It leaves out each atom's field on itself, taking an atom to be all the points that lie nearest to it. With touching spheres as the atoms, it would be +0.0170 meV per magnetic atom, in place of +0.0183.", "In its projected form, r²SCAN sees the spin density only along the direction that is being tested, so a tilt of the spins away from that direction has no exchange field. Symmetry lets the spins cant when they lie along some of these directions. The projected form leaves out the energy of that canting, which can exceed the whole anisotropy, and reverse its sign. Second variation in the multicollinear form, which includes canting but can also give an ion a false anisotropy, above all one of spin ½, comes out unstable, so the collinear order may be no minimum.", "The finest k-mesh has 96 points, with a smearing of 0.05 eV. The directions are compared by their free energies at that smearing. The PAW data and the cutoff, of 528 eV, are the defaults of the DFT code.", "The anisotropy is for 0 K, and includes the dipolar energy. We haven't tested the orbital moments against measurements. The anisotropy belongs to the distorted crystal, and can be quite different in space group C2/m, with which the relaxation began.", "The remaining notes are on the crystal's structure and ground state.", "The crystal's relaxation began in space group C2/m with 21 atoms in the primitive cell, and didn't keep that symmetry.", "Without a U, the gap in r²SCAN of a compound with moments on an open d shell can be several times too narrow."]}, "run_times": {"this_property": ["r²SCAN single point (42 atoms, 12 k-points, spin-polarised): 35 s on 16 vCPUs (Intel Xeon).", "NumPy and SciPy, dipolar sum over the spin density: 35 s on 16 vCPUs (Intel Xeon).", "r²SCAN single point with force-theorem magnetic anisotropy, continued from the converged state, 2 runs (42 atoms, 12 k-points, spin-polarised): 2.8 min and 10 min (96-point k-mesh for the non-self-consistent bands) on 16 vCPUs (Intel Xeon).", "r²SCAN+SOC single point, 6 runs (42 atoms, 96 k-points, non-collinear): 19 to 29 min each on 16 vCPUs (Intel Xeon), summing to 2.3 h.", "r²SCAN single point with force-theorem magnetic anisotropy (42 atoms, 12 k-points, 96-point k-mesh for the non-self-consistent bands, spin-polarised): 8.9 min on 16 vCPUs (Intel Xeon).", "Together these used 43 vCPU-hours."]}}